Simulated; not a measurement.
{"material": "Pm-3m ThTe(100) on Cmcm HfTe₅(010)", "family": "joints between two conductors", "design": {"substrate": "HfTe5", "film": "ThTe", "fit": 1}, "method": "One abrupt interface between two stoichiometric slabs in vacuum, at 0 K, with the film strained to the substrate. Each crystal was relaxed beforehand in r²SCAN+rVV10 in VASP. The learned potential PET-MAD ranked its faces and endings, and with D3 chose the arrangement, and but for a ferromagnet set the film's thinning and inner displacements and each slab's far face, which DFT holds as they are. r²SCAN+rVV10 in our DFT code (PAW, 480 eV, dipole correction) relaxed up to 6 Å on each side of the interface, and the same atoms of each slab alone, for up to three pairs of endings. The values are those of the pair with the highest work of separation less what its two cuts cost in the potential.", "check_against_measurements": {"summary": "The works were compared with published values for 30 pairs. The 6 pairs of solid elements, whose values rest on estimated surface energies, were 0.27 J/m² off (root mean square), but the 24 of a metal on a carbide, nitride or boride, mostly measured as liquid drops and then raised by 28% (the median by which the solid metals' calculated surface energies exceed their liquids' measured surface tensions), were 1.3 J/m² too high on average, and their differences hardly beat predicting none (1.15 against 1.26 J/m²). The work functions of 41 faces, nearly all of elements, were 0.31 eV off, and 0.11 eV too low on average. Works between other compounds, and the distance, are unchecked. About a fifth of the library was added after this comparison: most of its magnets, ordered alloys and semimetals, every crystal of over 24 atoms, and those with Pr, Nd or a noble gas.", "properties": {"work of separation": {"bar": "missed, with an error in a change of 1.18 J/m², against a bar of 0.45 and 1.44 for predicting no change", "least_change_taken_as_resolved": "1.45 J/m²"}, "contact potential": {"bar": "missed, with an error in a change of 0.41 eV, against a bar of 0.30 and 0.82 for predicting no change", "least_change_taken_as_resolved": "0.45 eV"}}}, "warnings": ["Nothing tests whether the two crystals would react, or whether this interface could be grown. Other faces, endings or oxygen contents can give very different values."], "caution": "Some of these results are doubtful; see the notes after them.", "substrate": {"formula": "HfTe5", "space_group": "Cmcm", "lattice_lengths_A": [3.994, 14.745, 13.71], "face": "(010)", "cells_in_the_ending": 1, "outer_planes_before_relaxing": "Te₂, HfTe at 1.5 Å, Te₂ at 2.1 Å", "bare_work_function_eV": 4.54}, "film": {"formula": "ThTe", "space_group": "Pm-3m", "lattice_lengths_A": [3.852, 3.852, 3.852], "face": "(100)", "cells_in_the_ending": 1, "outer_planes_before_relaxing": "Th, Te at 1.9 Å", "bare_work_function_eV": 3.98}, "fit": "11 cells of ThTe(100) on 3 of HfTe₅(010), with [031] along [100], in 164.3 Å² and 138 atoms; the film is strained by +2.8% and −2.1% in the plane and +0.0% along its normal", "values": {"work_of_separation_J_per_m2": 2.7, "shortest_distance_across_A": 3.1, "contact_potential_eV": -0.56}, "standard_errors": {}, "definitions": {"work_of_separation_J_per_m2": "The energy to part the interface into two relaxed slabs, with the film still strained.", "shortest_distance_across_A": "The shortest distance between an atom of the substrate and one of the film.", "contact_potential_eV": "The film's work function less the substrate's, on the bare faces that join."}, "search": ["the learned potential PET-MAD, with D3's dispersion, relaxed 32 placings of 2 pairs of endings, and has a work of separation of 2.52 J/m² for this one", "HfTe₅ ends, before relaxing and in one cell of its face, in Te₂, HfTe at 1.5 Å, Te₂ at 2.1 Å", "ThTe ends, before relaxing and in one cell of its face, in Th, Te at 1.9 Å"], "other_endings": [], "bonding": "shortest distance across 3.10 Å (Th–Te, the film's atom first); contacts within 1.17 times their covalent radii and 0.7 Å of both atoms' shortest: Th–Te 25.0 per nm² at 3.10–3.81 Å, Th–Hf 0.6 per nm² at 3.56 Å", "structure": {"cell_A": [[-11.983, 0.0, 0.0], [-3.994, -13.71, 0.0], [0.0, 0.0, 38.4]], "symbols": "Te Te Te Hf Te Te Te Te Hf Te Te Te Te Te Te Hf Te Te Te Te Hf Te Te Te Te Te Te Hf Te Te Te Te Hf Te Te Te Te Te Te Hf Te Te Te Te Hf Te Te Te Te Te Te Hf Te Te Te Te Hf Te Te Te Te Te Te Hf Te Te Te Te Hf Te Te Te Te Th Te Th Te Th Te Th Te Th Te Th Te Th Te Th Te Th Te Th Te Th Te Th Te Th Te Th Te Th Te Th Te Th Te Th Te Th Te Th Te Th Te Th Te Th Te Th Te Th Te Th Te Th Te Th Te Th Te Th Te Th Te Th Te Th", "substrate_atoms": 72, "positions_from_the_learned_potential_A": [[-9.99, -11.67, 7.26], [-9.99, -8.91, 7.25], [-7.99, -3.42, 8.59], [-7.99, -10.28, 8.95], [-9.99, -5.98, 9.29], [-9.99, -0.87, 9.29], [-8.0, -7.74, 10.49], [-7.99, -12.82, 10.49], [-9.98, -3.43, 10.8], [-9.99, -10.27, 11.14], [-11.98, -2.05, 12.48], [-11.98, -4.81, 12.48], [-7.99, -11.66, 14.59], [-7.99, -8.9, 14.59], [-10.07, -3.45, 15.91], [-10.0, -10.27, 16.12], [-12.12, -6.04, 16.54], [-0.63, -0.86, 16.77], [-10.53, -8.13, 17.87], [-9.95, -12.5, 17.83], [-12.2, -3.43, 17.76], [-12.17, -10.91, 19.8], [-10.6, -2.23, 19.88], [-9.48, -5.61, 19.88], [-5.99, -11.67, 7.26], [-6.0, -8.91, 7.25], [-4.0, -3.42, 8.59], [-4.0, -10.28, 8.95], [-6.0, -5.98, 9.29], [-6.0, -0.87, 9.29], [-4.0, -7.74, 10.49], [-4.0, -12.82, 10.49], [-5.99, -3.43, 10.8], [-6.0, -10.27, 11.14], [-7.99, -2.05, 12.48], [-7.99, -4.81, 12.48], [-3.99, -11.66, 14.59], [-3.99, -8.9, 14.59], [-6.32, -3.51, 15.92], [-5.96, -10.16, 16.21], [-7.91, -5.9, 16.51], [-8.49, -1.03, 16.46], [-6.06, -7.65, 17.76], [-5.32, -11.49, 18.63], [-8.22, -3.45, 18.18], [-8.32, -9.67, 19.8], [-7.02, -1.27, 19.89], [-5.88, -4.65, 19.87], [-13.98, -11.67, 7.26], [-13.99, -8.91, 7.25], [-11.98, -3.42, 8.59], [-11.99, -10.28, 8.95], [-2.0, -5.98, 9.29], [-2.01, -0.87, 9.29], [-11.99, -7.74, 10.49], [-11.99, -12.82, 10.49], [-2.0, -3.43, 10.8], [-13.99, -10.27, 11.14], [-3.99, -2.05, 12.48], [-3.99, -4.81, 12.48], [-11.98, -11.66, 14.59], [-11.98, -8.9, 14.59], [-2.19, -3.37, 15.72], [-14.0, -10.39, 16.15], [-3.72, -6.06, 16.86], [-4.39, -0.87, 16.51], [-13.3, -7.05, 19.95], [-14.22, -12.94, 17.73], [-4.19, -3.47, 17.75], [-3.21, -9.33, 18.41], [-7.24, -13.59, 19.95], [-2.23, -3.45, 19.9], [-5.91, -4.72, 31.15], [-8.27, -3.48, 29.42], [-5.9, -4.71, 27.38], [-8.26, -3.46, 25.53], [-5.92, -4.71, 23.65], [-8.25, -3.45, 21.81], [-4.82, -8.46, 31.15], [-7.18, -7.22, 29.42], [-4.81, -8.45, 27.38], [-7.17, -7.24, 25.46], [-4.85, -8.44, 23.44], [-7.2, -7.2, 21.52], [-7.36, -13.45, 31.15], [-9.72, -12.2, 29.42], [-7.36, -13.44, 27.38], [-9.73, -12.15, 25.47], [-7.38, -13.41, 23.62], [-9.71, -12.22, 21.29], [-2.28, -3.47, 31.15], [-4.64, -2.23, 29.42], [-2.27, -3.47, 27.38], [-4.64, -2.2, 25.51], [-2.26, -3.45, 23.65], [-4.64, -2.23, 21.73], [-13.17, -7.21, 31.15], [-3.55, -5.97, 29.42], [-13.17, -7.21, 27.38], [-3.55, -5.97, 25.52], [-13.14, -7.23, 23.61], [-3.5, -5.83, 21.79], [-3.73, -12.2, 31.15], [-6.09, -10.96, 29.42], [-3.72, -12.19, 27.38], [-6.08, -10.94, 25.47], [-3.68, -12.18, 23.44], [-6.17, -11.06, 21.67], [-10.63, -2.23, 31.15], [-1.01, -0.99, 29.42], [-10.62, -2.22, 27.38], [-0.99, -0.96, 25.52], [-10.59, -2.2, 23.66], [-1.02, -1.07, 21.79], [-9.54, -5.97, 31.15], [-11.9, -4.72, 29.42], [-9.53, -5.96, 27.38], [-11.88, -4.73, 25.51], [-9.52, -6.04, 23.57], [-11.87, -4.69, 21.72], [-12.08, -10.95, 31.15], [-14.44, -9.71, 29.42], [-12.08, -10.95, 27.38], [-14.45, -9.7, 25.45], [-12.05, -10.92, 23.51], [-14.39, -9.57, 21.62], [-7.0, -0.98, 31.15], [-13.35, -13.45, 29.42], [-6.99, -0.97, 27.38], [-13.35, -13.39, 25.45], [-6.99, -0.86, 23.57], [-13.3, -13.39, 21.49], [-8.45, -9.71, 31.15], [-10.81, -8.46, 29.42], [-8.44, -9.7, 27.38], [-10.8, -8.48, 25.47], [-8.48, -9.69, 23.52], [-10.81, -8.38, 21.29]], "relaxed_positions_A": [[-9.99, -11.67, 7.26], [-9.99, -8.91, 7.25], [-7.99, -3.42, 8.59], [-7.99, -10.28, 8.95], [-9.99, -5.98, 9.29], [-9.99, -0.87, 9.29], [-8.0, -7.74, 10.49], [-7.99, -12.82, 10.49], [-9.98, -3.43, 10.8], [-9.99, -10.27, 11.14], [-11.98, -2.05, 12.48], [-11.98, -4.81, 12.48], [-7.99, -11.66, 14.59], [-7.99, -8.9, 14.59], [-10.08, -3.58, 15.93], [-10.0, -10.3, 16.07], [-12.07, -6.08, 16.61], [-0.71, -0.9, 16.77], [-10.72, -8.34, 17.92], [-9.93, -12.5, 17.81], [-12.18, -3.4, 17.78], [-12.13, -10.99, 19.99], [-10.59, -2.28, 19.91], [-9.49, -5.73, 19.91], [-5.99, -11.67, 7.26], [-6.0, -8.91, 7.25], [-4.0, -3.42, 8.59], [-4.0, -10.28, 8.95], [-6.0, -5.98, 9.29], [-6.0, -0.87, 9.29], [-4.0, -7.74, 10.49], [-4.0, -12.82, 10.49], [-5.99, -3.43, 10.8], [-6.0, -10.27, 11.14], [-7.99, -2.05, 12.48], [-7.99, -4.81, 12.48], [-3.99, -11.66, 14.59], [-3.99, -8.9, 14.59], [-6.31, -3.33, 15.97], [-5.93, -10.15, 16.25], [-7.84, -5.93, 16.58], [-8.58, -1.01, 16.55], [-6.31, -7.83, 17.97], [-5.51, -11.46, 18.68], [-8.23, -3.46, 18.22], [-8.47, -9.75, 19.98], [-7.07, -1.23, 19.96], [-5.93, -4.67, 19.9], [-13.98, -11.67, 7.26], [-13.99, -8.91, 7.25], [-11.98, -3.42, 8.59], [-11.99, -10.28, 8.95], [-2.0, -5.98, 9.29], [-2.01, -0.87, 9.29], [-11.99, -7.74, 10.49], [-11.99, -12.82, 10.49], [-2.0, -3.43, 10.8], [-13.99, -10.27, 11.14], [-3.99, -2.05, 12.48], [-3.99, -4.81, 12.48], [-11.98, -11.66, 14.59], [-11.98, -8.9, 14.59], [-2.17, -3.34, 15.76], [-14.01, -10.4, 16.16], [-3.71, -6.09, 16.83], [-4.4, -0.87, 16.59], [-13.28, -7.07, 20.0], [-14.2, -12.85, 17.82], [-4.18, -3.63, 17.74], [-3.16, -9.33, 18.39], [-7.35, -13.62, 20.07], [-2.25, -3.47, 19.95], [-5.93, -4.74, 31.24], [-8.29, -3.5, 29.52], [-5.92, -4.73, 27.47], [-8.28, -3.49, 25.59], [-5.93, -4.74, 23.69], [-8.27, -3.5, 21.78], [-4.84, -8.48, 31.24], [-7.2, -7.24, 29.52], [-4.83, -8.47, 27.47], [-7.18, -7.24, 25.52], [-4.86, -8.47, 23.51], [-7.2, -7.25, 21.54], [-7.38, -13.47, 31.24], [-9.74, -12.22, 29.52], [-7.37, -13.46, 27.47], [-9.75, -12.21, 25.57], [-7.38, -13.46, 23.71], [-9.74, -12.27, 21.6], [-2.3, -3.49, 31.24], [-4.66, -2.25, 29.52], [-2.29, -3.49, 27.47], [-4.66, -2.24, 25.6], [-2.29, -3.49, 23.7], [-4.68, -2.27, 21.77], [-13.19, -7.23, 31.24], [-3.57, -5.99, 29.52], [-13.18, -7.23, 27.47], [-3.56, -5.97, 25.59], [-13.18, -7.23, 23.68], [-3.53, -5.88, 21.79], [-3.75, -12.22, 31.24], [-6.11, -10.98, 29.52], [-3.74, -12.21, 27.47], [-6.1, -10.98, 25.56], [-3.73, -12.21, 23.51], [-6.2, -11.1, 21.68], [-10.65, -2.25, 31.24], [-1.03, -1.01, 29.52], [-10.64, -2.24, 27.47], [-1.02, -1.01, 25.59], [-10.63, -2.24, 23.68], [-1.06, -1.09, 21.8], [-9.56, -5.99, 31.24], [-11.92, -4.74, 29.52], [-9.55, -5.98, 27.47], [-11.9, -4.74, 25.59], [-9.54, -6.05, 23.63], [-11.89, -4.74, 21.74], [-12.1, -10.97, 31.24], [-14.46, -9.73, 29.52], [-12.1, -10.97, 27.47], [-14.47, -9.71, 25.53], [-12.12, -10.95, 23.64], [-14.41, -9.58, 21.61], [-7.02, -1.0, 31.24], [-13.37, -13.47, 29.52], [-7.01, -0.99, 27.47], [-13.39, -13.45, 25.53], [-7.03, -0.95, 23.66], [-13.34, -13.46, 21.62], [-8.47, -9.73, 31.24], [-10.83, -8.48, 29.52], [-8.46, -9.72, 27.47], [-10.81, -8.48, 25.56], [-8.47, -9.73, 23.64], [-10.86, -8.41, 21.52]], "largest_force_eV_per_A": 0.11}, "notes_on_the_results": {"known_limit": "The crystals have begun to react or mix, which the values include, where atoms have lost at least half of their shortest bonds to their own crystal and are bonded to the other: 1 Te of HfTe₅ (from Hf to Th).", "warnings": ["The interface has rearranged, moving an atom of Te in HfTe₅ by 2.5 Å. The work includes that, and another search could end elsewhere."]}, "run_times": ["structure search with the learned potential PET-MAD and D3 (138 atoms): 337 s on 16 vCPUs (AMD EPYC).", "r²SCAN+rVV10 relaxation of a slab in our DFT code, 2 runs (72 to 138 atoms): 67 to 1,012 s each on 16 vCPUs (AMD EPYC).", "r²SCAN+rVV10 single point of a slab in our DFT code, 2 runs (72 to 138 atoms): 51 to 330 s each on 16 vCPUs (AMD EPYC).", "r²SCAN+rVV10 relaxation of a slab in our DFT code (66 atoms): 289 s on 16 vCPUs (AMD EPYC).", "r²SCAN+rVV10 single point of a slab in our DFT code (66 atoms): 334 s on 16 vCPUs (AMD EPYC)."]}